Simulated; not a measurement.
{"formula": "Bi2SbTe3", "space_group": "P-3m1", "property": "band gap", "method": {"name": "HSE06, without phonons or spin–orbit coupling, but for the values that name the coupling", "program": "dft", "known_error": "In our tests HSE06 closed several narrow gaps, of up to 0.3 eV, and an optical one of 0.75 eV. A zero can also be false where the real crystal has a lower symmetry."}, "notes": ["The calculation keeps the crystal's symmetry, so it could miss a gap that needs orbitals or charges to order, or atoms to pair."], "caution": "The crystal's structure or ground state is in some doubt; see the notes after the results.", "values": {"band_gap_eV": 0.0, "band_gap_with_spin_orbit_eV": 0.0}, "structure": {"cell": {"a": 4.379, "c": 24.576}, "sites": [["Bi", "2d", "1/3", "2/3", 0.0341], ["Bi", "2d", "1/3", "2/3", 0.7869], ["Sb", "2c", 0, 0, 0.3745], ["Te", "2c", 0, 0, 0.142], ["Te", "2d", "1/3", "2/3", 0.2955], ["Te", "2d", "1/3", "2/3", 0.5587]], "relaxed_in": "r²SCAN+rVV10", "starting_structure": "a calculated one from the Open Quantum Materials Database"}, "ground_state": {"method": "r²SCAN+rVV10", "program": "dft", "energy_above_hull_meV_per_atom": 58, "band_gap_eV": 0.0, "band_gap_with_spin_orbit_eV": 0.0, "magnetic_order": "none"}, "notes_on_the_results": {"notes": ["The bands touch, cross or nearly do, so any gap is under 0.05 eV.", "The band edges aren't followed once the gap has closed, so how far the bands overlap or have crossed is unknown.", "When HSE06 is made self-consistent with spin–orbit coupling, any gap is still under 0.05 eV.", "The remaining notes are on the crystal's structure and ground state.", "Another structure of this formula, one from OQMD in space group P-3m1 too but with its atoms arranged differently, lies 51 meV per atom below the crystal.", "The ground state's bands, in r²SCAN+rVV10, touch or overlap only slightly, and that functional can close a real gap.", "Spin–orbit coupling takes the ground state's density of states at the Fermi level from 0.03 to 0.05 per eV per atom."]}, "run_times": {"this_property": ["HSE06 single point with band energies (12 atoms, 36 k-points, bands at 10 k-points): 63 s on 16 vCPUs (AMD EPYC).", "HSE06+SOC single point with band energies, 5 runs (12 atoms, 36 k-points): from 3.0 min (bands at 3 k-points) to 4.5 min (bands at 11 k-points) on 32 vCPUs (AMD EPYC), summing to 20 min.", "Together these used 11 vCPU-hours."]}}